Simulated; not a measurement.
{"formula": "Ce7Ni3", "space_group": "P6_3mc", "property": "the elastic constants, and the bulk, shear and Young's moduli", "method": {"name": "small strains, starting from the crystal as relaxed in rVV10", "program": "VASP 6.6.1", "run_in": "rVV10", "as_run": ["VASP strained the relaxed crystal, in rVV10."], "in_general": "The cell is strained slightly along each independent direction, its atoms are relaxed, and the elastic constants are read from the stresses, in the ground state's own method and magnetic order. The moduli are Hill's means for a dense polycrystal at 0 K. They say how a perfect crystal gives at first, and nothing of when it yields or breaks. Our DFT code, VASP or ABINIT gives the forces and stresses, and our own scripts fit the constants to them. Outside our DFT code they also relax the atoms, and they correct VASP's stress for its cutoff."}, "notes": ["VASP strained the relaxed crystal, in rVV10."], "values": {"bulk_modulus_in_GPa": null, "shear_modulus_in_GPa": null, "Young's_modulus_in_GPa": null}, "structure": {"cell": {"a": 9.692, "c": 6.07}, "sites": [["Ce", "2b", "1/3", "2/3", 0], ["Ce", "6c", 0.1283, 0.8717, 0.1783], ["Ce", "6c", 0.4589, 0.5411, 0.466], ["Ni", "6c", 0.187, 0.813, 0.733]], "relaxed_in": "rVV10", "starting_structure": "a measured one from the Crystallography Open Database"}, "notes_on_the_results": {"notes": ["Stiffness: no result. A strained cell's calculation didn't finish."]}, "run_times": {"this_calculation": ["The learned potential PET-OMat, finite-difference Hessian to precondition DFT's relaxation, 4 runs (20 atoms): 10 to 12 s each on 4 vCPUs (Intel Xeon), summing to 45 s.", "VASP, rVV10 relaxation in a fixed cell for the elastic constants, with its SCF unconverged (20 atoms, 324 k-points, spin-polarised): 4.9 h on 32 vCPUs (AMD EPYC).", "VASP, check of an input that wasn't run for the elastic constants, unfinished: 1 s on 32 vCPUs (AMD EPYC).", "VASP, rVV10 relaxation in a fixed cell for the elastic constants (20 atoms, 324 k-points, spin-polarised, 5 steps): 4.1 h on 32 vCPUs (AMD EPYC).", "VASP, rVV10 relaxation in a fixed cell for the elastic constants, unfinished (20 atoms, 324 k-points, spin-polarised): 5.0 h on 32 vCPUs (AMD EPYC).", "Together these used 449 vCPU-hours."]}}